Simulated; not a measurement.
{"what": "Modifying a surface, as before an etch: added Cl, on W(110), with half a layer of O in threefold hollows (2×1)", "coverage": "4 Cl atoms in the cell, which is 3.5 per nm², or 1/4 for each (1×1) cell of the unreconstructed face", "series": "The coverage changes, through 4, 8, 12 and 16 in the cell.", "method": "Plane-wave PAW DFT in our DFT code, with a smooth cutoff centred on 570 eV, a Γ-centred 3×3 mesh, a dipole correction, and Gaussian smearing of 0.2 eV, extrapolated to zero. Slabs and gases were relaxed in r²SCAN+rVV10. RPBE and rev-vdW-DF2 are single points on the r²SCAN+rVV10 structures and lattice, and of those only rev-vdW-DF2 has dispersion. The cell keeps the untreated lattice, so a modified layer can be strained. Energies have no zero-point, thermal or spin–orbit terms, and none is a barrier. Each slab's energy had a search for lower electronic states, spin-polarised ones included. Each gas is the lowest of a few shapes, in each functional's own lowest spin, which needn't be the measured ground state.", "starting_surface": "W₆₄O₈, over 113.1 Å². The slab was cut from the bulk crystal, with 4 atomic layers. The lowest 2 are held at the bulk's places.", "search": "Basin hopping with short anneals, on the learned potentials PET-MAD-XS and PET-MAD-S (1.6), which have no spin, tried 8,014 structures, with the added atoms on the surface, in its bonds and beneath it. The lowest structures on like materials, at a neighbouring coverage (after a further search) and with other added elements were also tried here, first on a learned potential. The surface's own atoms could move, but none was added or lost. A structure didn't count if a molecule had come off, if two like added atoms had bonded, if one lay among the held atoms, or if it stood over 6 Å above the starting top. DFT calculated 16 of them and relaxed 8, with PET-MAD-S choosing the optimiser's steps. DFT ranked them without spin, apart from the few that had a search for lower states, and then tried 5 of the others again with spin. The lowest in this cell needn't be the real surface's form, nor one that it can reach.", "known_errors": "This kind's check against measurements passed for structures, and missed for energies and levels. In r²SCAN+rVV10, 25 bond lengths of adatoms on metals, Si and Ge were off by a mean 1.3% (0.03 Å), and the commonest site was right in all 30 layers, though for I on Ni(100) the lowest structure was a rebuilt one, and not the measured overlayer. It overbound H, O, Cl and I on metals by a mean 12% of the bond to the free atom (0.41 eV in 14 cases, against a mark of 8%), and by 28% in the four with a halogen. On those 14, rev-vdW-DF2 erred by 12% and RPBE by 5%. They take the lowest calculated coverage, which can be below the measured one. In r²SCAN+rVV10, eight changes of a work function, ionisation energy or electron affinity were off by a mean 38% (0.51 eV, against a mark of 25%), and 11 of 12 measured signs were right. The largest error was 87% (2.6 eV), for O on diamond, where the search found a rebuilt layer that the real surface needn't have. Against nine measured enthalpies of reactions among main-group gases, the bare electronic energies were off by a mean 2% (0.16 eV) in r²SCAN+rVV10, 8% in RPBE, 5% in rev-vdW-DF2 and 2% in HSE06. Against four of tungsten's fluorides, which also lack spin–orbit coupling, r²SCAN+rVV10 overbound by a mean 7% (0.9 eV). Removal energies haven't been checked against measurements, and aren't etch rates. They can jump by several eV between coverages, with how well the hole heals. Of about 1,600 whose remaining atoms another calculation also reached, a fifth were over 10% lower with the rest in its lowest known form. RPBE's removal energies can be far below the others'. In one test each on Si, TiN and HfO₂, relaxing the slabs in RPBE at its own volume raised them by 1, 5 and 19% (up to 0.65 eV), which closed under a fifth of that difference. A second search, twice as hard and from another seed, ended over 0.05 eV a cell above or below the first in 3 of 78 plain overlayers, and in 33 of 76 rebuilt layers. Those 33 differed by a median 3% of the mean reaction energy (0.04 eV), and four by over 10%. On the same structures and one k-point, VASP differed from our DFT code by a mean 0.7% in both 173 reaction energies (0.01 eV) and 100 removal energies (0.03 eV).", "lowest_structure_in_r²SCAN+rVV10": "The added atoms lie on the surface, and break none of its back bonds.", "reaction_energies_eV (negative is downhill)": [{"reaction": "1/2 Cl₂(g) → Cl(surface)", "mean_from_the_starting_surface": {"r²SCAN+rVV10": -2.65, "RPBE": -1.81, "rev-vdW-DF2": -2.37}, "methods_on_its_sign": "they agree"}, {"reaction": "Cl(g) → Cl(surface)", "mean_from_the_starting_surface": {"r²SCAN+rVV10": -3.96, "RPBE": -3.1, "rev-vdW-DF2": -3.79}, "methods_on_its_sign": "they agree"}, {"reaction": "HCl(g) → Cl(surface) + 1/2 H₂(g)", "mean_from_the_starting_surface": {"r²SCAN+rVV10": -1.69, "RPBE": -0.9, "rev-vdW-DF2": -1.51}, "methods_on_its_sign": "they agree"}], "taking_off_an_atom": {"about": "The energy to take one atom of the surface into the gas, alone or with ligands from within 5 Å. PET-MAD-S ranked up to 12 unlike atoms that have enough within that reach, mostly with only their own and the nearest others, and DFT relaxed what the easiest of those left behind. That had no further search, so each value is an upper bound on its reaction's energy in this cell. A lone atom was taken from a modified site. Bonds and moves are net changes, since a like atom can drop into the hole. Only these products were tried.", "from_this_surface": [{"leaves_as": "W(g)", "its_unpaired_electrons_in_r²SCAN+rVV10": 6, "energy_eV": {"r²SCAN+rVV10": 9.69, "RPBE": 8.51, "rev-vdW-DF2": 9.92}, "methods_on_the_sign": "they agree", "bonds_cut": {"W–W": 6, "W–O": 1, "W–Cl": 1}, "atoms_tried": 3, "largest_move_of_the_rest_Å": 0.41}, {"leaves_as": "WO₂Cl₂(g)", "its_unpaired_electrons_in_r²SCAN+rVV10": 0, "energy_eV": {"r²SCAN+rVV10": 8.69, "RPBE": 5.09, "rev-vdW-DF2": 7.63}, "methods_on_the_sign": "they agree", "bonds_cut": {"W–W": 6, "W–O": 5, "W–Cl": 5}, "its_ligands": "It had 2 of its 4 ligands, and took 2 from other atoms.", "atoms_tried": 4, "largest_move_of_the_rest_Å": 0.18}], "from_the_starting_surface": [{"leaves_as": "W(g)", "its_unpaired_electrons_in_r²SCAN+rVV10": 6, "energy_eV": {"r²SCAN+rVV10": 9.83, "RPBE": 8.73, "rev-vdW-DF2": 10.1}, "methods_on_the_sign": "they agree", "bonds_cut": {"W–W": 6, "W–O": 1}, "atoms_tried": 2, "largest_move_of_the_rest_Å": 0.37}]}, "the_modified_layer": {"about": "All in r²SCAN+rVV10, as means over each group. For the surface's own atoms, two numbers are the values before and after the modification. Bonds are judged by distance. A back bond joins two of the starting surface's atoms, other than H and terminal groups, and counts as broken once it's 25% longer or another atom has gone into it. ICOHP (more negative for a stronger covalent bond, and not a bond energy) and the bond order ICOBI come from our DFT code's own, still provisional projection, and compare only between bonds of the same elements. Bader's charges are left out where their basins are in doubt. Löwdin's depend on the projection, and show only trends.", "added_atoms": [{"atoms": "4 Cl, bonded to 3 W", "height_over_those_Å": 1.94, "Bader_charge_e": -0.54, "Löwdin_charge_e": -0.17, "Cl–W": {"length_Å": 2.576, "range_Å": [2.47, 2.65], "ICOHP_eV": -2.06, "ICOBI": 0.29}}], "lowest_and_highest_added_atom_over_the_starting_top_Å": [0.79, 0.79], "mean_distance_to_the_nearest_like_added_atom_Å": {"Cl": 5.24}, "the_surface's_atoms": [{"atoms": "12 W, bonded to 1 Cl of the added atoms", "rise_Å": 0.02, "Bader_charge_e": [0.47, 0.63], "change_of_Löwdin_charge_e": 0.06, "back_bonds_an_atom": {"before": 7.3, "kept": 7.3}, "kept_back_bonds": {"to": "O, W", "length_Å": [2.606, 2.614], "ICOHP_eV": [-2.7, -2.61], "ICOBI": [0.537, 0.514]}}], "broken_back_bonds_in_the_cell": 0}, "levels_eV": {"work_function_before_and_after": {"r²SCAN+rVV10": [5.13, 5.05], "RPBE": [4.84, 4.77], "rev-vdW-DF2": [5.27, 5.14]}, "its_change": {"r²SCAN+rVV10": -0.08, "RPBE": -0.07, "rev-vdW-DF2": -0.12}}, "other_structures": {"others_that_r²SCAN+rVV10_relaxed_to_within_0.01_to_0.2_eV_a_cell": 0, "some_with_other_sites_or_bonds (which needn't be the next lowest)": [{"r²SCAN+rVV10_energy_above_this_one_eV_a_cell": 0.3, "added_atoms": "4 Cl bonded to 3 W. Broken bonds of the surface's own: 2. New ones: 2."}]}, "structure": {"about": "Relaxed in r²SCAN+rVV10, in Cartesian Å, and without its 32 deepest atoms.", "cell": [[10.951, 0.0, 0.0], [-3.65, 10.325, 0.0], [0.0, 0.0, 27.0]], "added": ["Cl 1.44 8.67 10.64", "Cl 3.27 3.51 10.64", "Cl 7.83 6.09 10.64", "Cl 9.66 0.93 10.64"], "others": ["O 4.14 8.64 9.86", "O 5.97 3.48 9.86", "O -0.42 6.06 9.86", "O 1.41 0.90 9.86", "O 6.82 0.96 9.86", "O 0.43 3.54 9.86", "O 4.99 6.12 9.86", "O -1.40 8.70 9.86", "W 1.80 2.57 8.71", "W 6.36 5.15 8.71", "W 4.54 10.32 8.71", "W -0.03 7.73 8.71", "W 5.34 0.14 8.70", "W 8.08 7.88 8.70", "W 9.90 2.72 8.70", "W 3.52 5.30 8.70", "W 2.66 7.77 8.70", "W 4.49 2.61 8.70", "W 9.05 5.19 8.70", "W 10.88 0.03 8.70", "W 5.45 7.75 8.67", "W 7.28 2.58 8.67", "W 0.89 5.17 8.67", "W 2.72 0.00 8.67", "W 3.63 9.04 6.50", "W -0.93 6.46 6.50", "W 0.89 1.30 6.50", "W 5.46 3.88 6.50", "W 4.55 6.47 6.49", "W 6.37 1.31 6.49", "W -0.01 3.89 6.49", "W -1.84 9.05 6.49", "W 2.73 3.89 6.47", "W 0.90 9.05 6.47", "W 7.29 6.47 6.47", "W 9.12 1.30 6.47", "W 1.81 6.47 6.45", "W 3.63 1.31 6.45", "W 8.20 3.89 6.45", "W 6.37 9.05 6.45"]}, "second_search": {"method": "A random sample of series was searched again, twice as hard and from another seed, with the same DFT. The rest of this record is the first search's.", "lowest_structure_in_r²SCAN+rVV10": "The added atoms lie on the surface, and break none of its back bonds.", "mean_energy_of 1/2 Cl₂(g) → Cl(surface), eV": {"r²SCAN+rVV10": -2.65, "RPBE": -1.81, "rev-vdW-DF2": -2.37}, "change_of_the_work_function_eV": {"r²SCAN+rVV10": -0.08, "RPBE": -0.07, "rev-vdW-DF2": -0.12}}, "run_times": ["r²SCAN+rVV10 relaxation of the starting surface in our DFT code, with other functionals' single points (72 atoms): 5,032 s on 16 vCPUs (Intel Xeon).", "r²SCAN+rVV10 relaxations of a gas in our DFT code, with other functionals' single points, 6 runs (1 to 5 atoms): 29 to 565 s each on 8 vCPUs (AMD EPYC, Intel Xeon).", "relaxations with the treatment undone, on the learned potential PET-MAD-S (1.6): 14 s on 32 vCPUs (AMD EPYC).", "r²SCAN+rVV10 relaxations of the surfaces that products leave behind, in our DFT code, with other functionals' single points, 2 runs (71 to 75 atoms): 1,693 to 3,841 s each on 32 vCPUs (AMD EPYC 9755, Intel Xeon).", "basin hopping on the learned potentials PET-MAD-XS and PET-MAD-S (1.6), 5 runs (76 atoms): 567 to 1,659 s each on 16 vCPUs (AMD EPYC).", "r²SCAN+rVV10 relaxations of a coverage's candidates in our DFT code, with other functionals' single points, 4 runs (76 atoms): 1,469 to 6,996 s each on 32 vCPUs (AMD EPYC, AMD EPYC 9755, Intel Xeon).", "relaxations with a learned potential, and not DFT, 2 runs (76 atoms): 1 to 2 s each on one shared H100."]}